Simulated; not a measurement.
{"formula": "BaLaRu2Ge2", "space_group": "P4mm", "property": "Bader charges", "method": {"name": "r²SCAN, with Bader's analysis of the density", "program": "our DFT code", "known_error": "In our tests on over 100 crystals, our DFT code's and VASP's mean charges of an element differed by 0.01 e in the median, and by about 0.3 e at most, in perchlorates, where our DFT code's match a calculation with all the electrons."}, "notes": ["A Bader charge is not an oxidation state: in a salt it's usually smaller, and in an alloy it also counts how the atoms share the space.", "Our own script averages the atoms' charges, and gives any maximum of the density on a bond between two like atoms of a non-metal or metalloid to those atoms.", "Electrons between the atoms, as in an electride, count as an atom's unless the density has a maximum there."], "values": {"mean_charges_e": {"Ba": 1.11, "La": 1.25, "Ru": -0.61, "Ge": -0.57}, "mean_basin_volumes_Å3": {"Ba": 32.0, "La": 29.0, "Ru": 19.0, "Ge": 25.0}}, "structure": {"cell": {"a": 4.351, "c": 7.875}, "sites": [["Ba", "1a", 0, 0, 0], ["La", "1b", 0.5, 0.5, 0.4004], ["Ru", "2c", 0.5, 0, 0.6625], ["Ge", "1a", 0, 0, 0.5074], ["Ge", "1b", 0.5, 0.5, 0.8185]], "relaxed_in": "r²SCAN", "starting_structure": "a calculated one from the Open Quantum Materials Database"}, "ground_state": {"method": "r²SCAN", "program": "our DFT code", "energy_above_hull_meV_per_atom": 40, "magnetic_order": "none"}, "run_times": {"this_property": ["Our DFT code, r²SCAN single point with Bader charges (6 atoms, 576 k-points): 35 s on 4 vCPUs (AMD EPYC)."]}}